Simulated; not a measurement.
{"formula": "BaTi2(P2O7)2", "space_group": "C2/c", "property": "Bader charges", "method": {"name": "r²SCAN+U (U = 1.4 eV on Ti), with Bader's analysis of the density", "program": "our DFT code", "known_error": "In our tests on over 100 crystals, our DFT code's and VASP's mean charges of an element differed by 0.01 e in the median, and by about 0.3 e at most, in perchlorates, where our DFT code's match a calculation with all the electrons."}, "notes": ["Sites are numbered by element in the order of the structure's list, and are given only where an element's atoms differ by 0.05 e or more.", "A Bader charge is not an oxidation state: in a salt it's usually smaller, and in an alloy it also counts how the atoms share the space.", "Our own script averages the atoms' charges, and gives any maximum of the density on a bond between two like atoms of a non-metal or metalloid to those atoms.", "The remaining notes are on the crystal's structure and ground state.", "r²SCAN+U can choose the wrong magnetic order, or give one to a crystal that really has none.", "A U can give moments to a compound with one d electron that really has none, as it does the metal SrVO₃, and VO₂, whose ions really pair."], "caution": "The crystal's structure or ground state is in some doubt; see the notes after the results.", "values": {"mean_charges_e": {"Ba": 1.71, "Ti": 2.18, "P": 3.89, "O": -1.54}, "charges_of_unlike_sites_e": {"O1": -1.54, "O2": -1.55, "O3": -1.51, "O4": -1.53, "O5": -1.54, "O6": -1.54, "O7": -1.61}, "mean_basin_volumes_Å3": {"Ba": 24.6, "Ti": 8.3, "P": 2.8, "O": 15.8}}, "structure": {"cell": {"a": 10.691, "b": 10.623, "c": 9.864, "beta": 102.65}, "sites": [["Ba", "4c", 0.25, 0.25, 0], ["Ti", "4a", 0, 0, 0], ["Ti", "4e", 0, 0.4472, 0.25], ["P", "8f", 0.0578, 0.3128, 0.5596], ["P", "8f", 0.2211, 0.0445, 0.2979], ["O", "8f", 0.0187, 0.179, 0.5825], ["O", "8f", 0.0356, 0.403, 0.8929], ["O", "8f", 0.0687, 0.3365, 0.4114], ["O", "8f", 0.1471, 0.0174, 0.4091], ["O", "8f", 0.1366, 0.0811, 0.1594], ["O", "8f", 0.1839, 0.4389, 0.2056], ["O", "8f", 0.1963, 0.3287, 0.6605]], "relaxed_in": "r²SCAN+U (U = 1.4 eV on Ti)", "starting_structure": "a calculated one from the Materials Project"}, "ground_state": {"method": "r²SCAN+U", "program": "our DFT code", "energy_above_hull_meV_per_atom": 8, "magnetic_order": "ferromagnetic", "kind_of_order_is_decided_in_this_method": false}, "notes_on_the_results": {"notes": ["The remaining notes are on the crystal's structure and ground state.", "The magnetic order is undecided, since the lowest states are too close to rank with confidence.", "The gap depends on the order: in r²SCAN+U and on the same k-points, another state, with a net moment of 1.0 μB per formula unit, has a gap that is 0.05 eV wider."]}, "run_times": {"this_property": ["Our DFT code, r²SCAN+U single point with Bader charges (42 atoms, 75 k-points, spin-polarised): 91 s on 16 vCPUs (AMD EPYC)."]}}